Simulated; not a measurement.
{"property": "adsorption energy", "adsorbate": "Si2H6", "adsorbate_name": "disilane", "adsorbate_formula": "H6Si2", "surface": "dried amorphous SiO₂, with strained, exposed Si and 1.4 free OH per nm²", "series": ["Adsorption of Si2H6 on amorphous SiO₂, changing how the surface is ended"], "definition": "The energy of the slab with one adsorbate, less those of the relaxed clean slab and the free adsorbate, so that a negative one means binding. It has no zero-point, thermal or spin–orbit term.", "method": "Plane-wave PAW DFT, with a dipole correction and Gaussian smearing of 0.01 eV, extrapolated to none. r²SCAN+rVV10 relaxed the slabs at a cutoff of 570 eV with the Γ point. rev-vdW-DF2, RPBE-D3, HSE06-D3 and ωB97M-V are self-consistent single points on those structures, at 510 eV (570 for ωB97M-V). D3 is the dftd3 library's, with zero damping for RPBE and Becke–Johnson damping for HSE06. The free adsorbate is in a box, at Γ. The DFT code's cutoffs are the middle of a smooth edge, and its single points have its search for lower electronic states. The slab's runs have no spin, and that with the adsorbate was tested for a magnetic state.", "slab": "The slab was cut from a glass that the learned potential PET-MAD-S 1.6 quenched from the melt, and that r²SCAN+rVV10 relaxed to zero stress. Its lower part is held, and the cut bonds there are capped with H or OH. That potential chose which silanols to condense, and annealed the top, and r²SCAN+rVV10 then chose among several forms. Its cell has 58 O, 29 Si and 8 H, and one adsorbate on one side, which is 0.69 per nm².", "search": "The learned potential PET-MAD with D3 proposed poses from 80 starts and 48 further moves, and a second search proposed other sites for a product. DFT took a few steps in 13 trials, and went on to relax 7. The search was for the whole molecule, and didn't look for its reactions, whose products may lie much lower. Starts were put in contact, so a barrier may lie between the gas and a structure here.", "known_errors": "Against 14 measured energies of small molecules on hydroxylated silica, r²SCAN+rVV10 failed our check. It missed them by 0.51 eV on average (95% of their mean), mostly binding too strongly, and changes between like cases by 0.30 eV (326%). The other methods' errors in the energies were 83% in rev-vdW-DF2, 78% in RPBE-D3, 101% in HSE06-D3 and 93% in ωB97M-V. All but one of those cases set a powder against the best site of a small patch of glass, which has deep hollows and strained Si. They leave out additions across a Si–O bond, by a rule made after the first results. On quartz, the one crystal, r²SCAN+rVV10's error was 5%. None of those adsorbates had Si. In 76 adsorptions of molecules on silicon and, less often, its oxide and nitride, mostly weak ones, the mean differences from our values corrected to CCSD(T) were 8% (0.05 eV) for r²SCAN+rVV10, 10% for rev-vdW-DF2, 12% for ωB97M-V, 15% for RPBE-D3 and 17% for HSE06-D3. In 70 random cases, two searches that were at least as thorough as this one differed by over 0.05 eV in five (by up to 1.2 eV, or about 50%), and in a sixth only one of them found a minimum with the molecule whole. So a lower structure is missed in a few per cent or more. In 25 cases, 1.3 to 2 times the area moved the energy by 0.02 eV on average (1%), and 0.19 at most. In 27 cases on nine crystalline faces, a slab half as thick again moved it by 0.01 eV on average (1%) and 0.08 at most, but on rutile TiO₂(110) the thickness moved it by up to 0.3 eV (12%). ", "notes": ["This is one patch of 1.5 nm² of one glass, whose sites differ from each other and from other patches'. It has strained small rings, and hollows about 5 Å deep. Its two silanols are a vicinal pair, with no hydrogen bond. One top Si is strongly flattened, and may be unusually reactive.", "The energies here count from a higher, metastable form."], "adsorption_energy_eV": {"r²SCAN+rVV10": -0.5, "rev-vdW-DF2": -0.48, "RPBE-D3": -0.47, "HSE06-D3": -0.66, "ωB97M-V": -0.58}, "lower_product_from_another_start": {"about": "So in r²SCAN+rVV10 the whole adsorbate is at best metastable. The barrier to this wasn't calculated and may be high, and other products may lie lower.", "binding": "It is split into H5Si2 (bonded to the surface's O) and H (bonded to the surface's Si). Within the adsorbate 1 Si–H bond opened. Within the slab 1 Si–O bond opened."}, "log10_of_the_desorption_rate_per_s": {"about": "Only an estimate, which takes the binding energy for the barrier. Its prefactor of 1e15 per second is assumed, and could be off by two or three powers of ten. Each 0.1 eV of error in the energy is about another, and r²SCAN+rVV10 mostly binds too strongly, so the true rate is probably higher, and may lie outside the range. A reaction may come first.", "150 °C": {"r²SCAN+rVV10": 9, "range_over_the_functionals": [7, 9]}, "300 °C": {"r²SCAN+rVV10": 11, "range_over_the_functionals": [9, 11]}}, "in_r²SCAN+rVV10": {"geometry": {"about": "A bond here is a distance within 0.4 Å of the sum of two covalent radii, or 0.3 Å with H.", "binding": "No atom of it is within bonding distance of the surface, and it has no ordinary hydrogen bond.", "pair_that_comes_nearest_to_a_bond_ang": {"adsorbate Si to surface O": 3.24}, "height_of_its_lowest_Si_over_the_outermost_O_ang": -0.67, "its_most_changed_bonds_free_and_adsorbed_ang": {"Si–H": [[1.485, 1.492], [1.485, 1.488], [1.485, 1.484], [1.485, 1.484]], "Si–Si": [[2.335, 2.338]]}, "largest_move_in_the_slab_but_for_H_ang": {"O": 0.17}, "shortest_distance_to_its_periodic_images_ang": 7.8}, "parts_of_the_energy_eV": {"straining_the_slab": 0.01, "straining_the_adsorbate": 0.01, "joining_the_two_in_those_shapes": -0.52}, "rVV10's_term_within_the_whole_eV": -0.31, "bader_charges_e": {"warning": "Some basins in these runs were ill defined or lay off the nuclei, so these charges are less sure than usual.", "net_on_the_adsorbate's_atoms": 0.03}, "dipole_of_the_free_adsorbate_debye": 0.0, "shift_of_the_vacuum_level_on_adsorption_eV": -0.08, "structure": {"about": "In Å, from the slab's nearest atom, with z along the outward normal.", "cell_ang": [[12.048, 0.0, 0.0], [-0.184, 12.041, 0.0], [0.0, 0.0, 31.0]], "adsorbate": ["Si 4.19 -0.29 -0.91", "H 4.74 -0.60 -2.25", "H 3.65 1.09 -0.90", "H 5.32 -0.32 0.07", "Si 2.59 -1.83 -0.20", "H 2.17 -1.52 1.19", "H 3.15 -3.21 -0.22", "H 1.37 -1.82 -1.06"], "nearest_atoms_of_the_slab": ["H 0.00 0.00 0.00", "O 2.23 2.92 -2.31", "H 6.74 2.07 -0.18", "O 8.14 -0.23 -0.70", "O 7.51 -1.44 -2.78", "O 2.39 -2.46 -3.75", "O 3.30 -4.80 -2.73", "O 6.54 -2.83 -0.99", "O 2.07 0.23 -3.30", "O 0.41 0.86 -0.10", "O 5.33 -5.27 -1.12", "Si 7.82 -1.76 -1.22", "Si 1.49 1.77 -3.22", "Si 1.66 -1.08 -4.21", "O 0.05 -1.24 -4.09", "Si 4.08 -6.00 -1.96", "O -1.55 -2.80 -2.64", "O 7.64 2.33 -0.38", "O 0.78 -4.52 -3.48", "Si 2.32 -4.11 -3.82", "O 4.62 -0.70 -5.97", "O 2.94 -6.88 -1.11", "Si 1.49 4.19 -1.56", "Si 8.56 1.29 -1.21", "O 4.38 2.72 -4.31", "Si 6.55 -4.32 -1.70"]}}, "orbital_levels_from_the_vacuum_eV": {"about": "A thin slab's edges differ from a thick crystal's, and may be those of either face. An empty level within 1.2 eV of the vacuum is left out.", "r²SCAN+rVV10": {"clean_slab_over_the_whole_zone": {"highest_filled": -8.0, "lowest_empty": -2.19}, "free_adsorbate": {"highest_filled": -7.5}, "with_the_adsorbate_on_the_mesh": {"highest_filled": -7.7, "lowest_empty": -2.08, "shares_of_those_on_the_adsorbate": [0.96, 0.05]}}, "HSE06": {"clean_slab_over_the_whole_zone": {"highest_filled": -8.93, "lowest_empty": -2.01}, "free_adsorbate": {"highest_filled": -8.0}, "with_the_adsorbate_on_the_mesh": {"highest_filled": -8.15, "lowest_empty": -1.86, "shares_of_those_on_the_adsorbate": [0.97, 0.06]}}}, "runs_below": "They are those on the slab with its adsorbate, and any that ran out of memory. The references' had like inputs, and are left out with their warnings. The first steps were stopped after six on purpose, which the DFT code can call a failure.", "run_times": ["search for poses with the learned potential PET-MAD-S 1.6.0 and D3 (103 atoms): 1,186 s on 16 vCPUs (Intel Xeon).", "r²SCAN+rVV10 first steps from several poses in the DFT code, 4 runs (103 atoms): 89 to 913 s each on 8 vCPUs (AMD EPYC, Intel Xeon).", "r²SCAN+rVV10 relaxation, 7 runs (103 atoms): 22 to 122 s each on 8 vCPUs (AMD EPYC, Intel Xeon).", "relaxations with a learned potential, and not DFT (103 atoms): 42 s on one shared H100.", "r²SCAN+rVV10 single point, 3 runs (103 atoms): 282 to 390 s each on 8 vCPUs (Intel Xeon).", "rev-vdW-DF2 and RPBE single points, 2 runs (103 atoms): 27 to 59 s each on 8 vCPUs (AMD EPYC, Intel Xeon).", "HSE06 single point, 2 runs (103 atoms): 255 to 314 s each on 8 vCPUs (AMD EPYC).", "ωB97M-V single point, 2 runs (103 atoms): 512 to 747 s each on 8 vCPUs (AMD EPYC)."]}